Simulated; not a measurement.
{"series": "Capture at the levels of v_Al–H_i in wurtzite AlN", "what_changes": "the charge", "about": "These values are gathered from the members' own records, and the series may have further members that aren't given here. A pair of members is compared in the methods that have both. The methods disagree on it if two put it in opposite orders, each by more than any stated margin, and it's otherwise too close to tell if one is within that margin. Signs are counted likewise. A percentage is null where the mean size is within the margin. Agreement between methods doesn't show that they're right.", "quantities": [{"quantity": "the level above the valence band, in eV", "methods_and_checks": ["DFT, in supercells of 120 to 224 sites, with the screened hybrid HSE06, r²SCAN with 1/ε∞ of exact exchange (DD-r²SCAN), the middle-range hybrid HISS and plain r²SCAN. Each has its own band edges and its own curves, along the line between the two charges' minima. A small v is a vacancy. HSE06's levels passed their lab check, missing 55 measured ones, mostly in Si, Ge and GaN, by 0.13 eV on average (10% of the gap), while HISS's and r²SCAN's failed it. HSE06's differences within a host missed by 0.14 eV, nearly their own mean size, its only three in oxides were about 0.4 eV too shallow, and no gate oxide or silicon nitride was checked."], "members": [{"member": "(+1/0)", "note": "Its own record has further notes.", "HSE06": 1.04, "DD-r²SCAN": 1.64, "HISS": 1.62}, {"member": "(0/-1)", "note": "Its own record has further notes.", "HSE06": 1.84, "DD-r²SCAN": 2.39, "HISS": 2.33, "r²SCAN": 1.38}, {"member": "(-1/-2)", "note": "Its own record has further notes.", "HSE06": 2.28, "DD-r²SCAN": 2.86, "HISS": 2.79, "r²SCAN": 1.84}]}, {"quantity": "the mean of the two charges' relaxation energies, in eV", "methods_and_checks": ["DFT, in supercells of 120 to 224 sites, with the screened hybrid HSE06, r²SCAN with 1/ε∞ of exact exchange (DD-r²SCAN), the middle-range hybrid HISS and plain r²SCAN. Each has its own band edges and its own curves, along the line between the two charges' minima. A small v is a vacancy. These missed their lab check: 20 in HSE06, mostly in GaN, were too large by 0.17 eV on average (53% of their mean), as an offset and not a factor, though changes within a host were good to 28%."], "members": [{"member": "(+1/0)", "note": "Its own record has further notes. In HSE06, DD-r²SCAN and HISS v_Al–H_i(0) changes its electronic state on the way to the conduction band, probably as its remaining hole hops to the carrier's atom.", "HSE06": 0.58, "DD-r²SCAN": 0.71, "HISS": 0.8, "r²SCAN": 0.44}, {"member": "(0/-1)", "note": "Its own record has further notes.", "HSE06": 0.63, "DD-r²SCAN": 0.78, "HISS": 0.88, "r²SCAN": 0.5}, {"member": "(-1/-2)", "note": "Its own record has further notes.", "HSE06": 0.71, "DD-r²SCAN": 0.82, "HISS": 0.91, "r²SCAN": 0.54}], "agreement": {"margin": 0.03, "all methods": {"on_each_member's_sign": {"agree": 3, "disagree": 0}, "on_each_pair's_order": {"disagree": 0}}, "DD-r²SCAN against HSE06": {"on_each_member's_sign": {"agree": 3, "disagree": 0}, "on_each_pair's_order": {"agree": 3, "disagree": 0}, "mean_difference": 0.13, "mean_absolute_difference_as_percent_of_the_mean_size": 20.3, "mean_absolute_difference_in_changes_between_members_as_percent_of_their_mean_size": 30.8}, "HISS against HSE06": {"on_each_member's_sign": {"agree": 3, "disagree": 0}, "on_each_pair's_order": {"disagree": 0}, "mean_difference": 0.223, "mean_absolute_difference_as_percent_of_the_mean_size": 34.9, "mean_absolute_difference_in_changes_between_members_as_percent_of_their_mean_size": 38.5}, "r²SCAN against HSE06": {"on_each_member's_sign": {"agree": 3, "disagree": 0}, "on_each_pair's_order": {"agree": 3, "disagree": 0}, "mean_difference": -0.147, "mean_absolute_difference_as_percent_of_the_mean_size": 22.9, "mean_absolute_difference_in_changes_between_members_as_percent_of_their_mean_size": 30.8}}}, {"quantity": "the classical barrier to capturing a hole, in eV, where the level is in the gap and the curves give one under 2.5", "methods_and_checks": ["DFT, in supercells of 120 to 224 sites, with the screened hybrid HSE06, r²SCAN with 1/ε∞ of exact exchange (DD-r²SCAN), the middle-range hybrid HISS and plain r²SCAN. Each has its own band edges and its own curves, along the line between the two charges' minima. A small v is a vacancy. These missed their lab check: half of 16 in HSE06 were 0.12 to 2.3 eV where the measured activation energy is under 0.09, so a high one doesn't show that the real capture is slow."], "members": [{"member": "(+1/0)", "note": "Its own record has further notes. DD-r²SCAN's rests on an extended curve.", "HSE06": 0.06, "r²SCAN": 0.0}, {"member": "(0/-1)", "note": "Its own record has further notes. HISS's and r²SCAN's rest on an extended curve. In HSE06 the carrier moves to other atoms on the way to the valence band, and the curves follow it."}, {"member": "(-1/-2)", "note": "Its own record has further notes. HSE06's, DD-r²SCAN's, HISS's and r²SCAN's rest on an extended curve."}]}]}